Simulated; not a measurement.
{"formula": "MoGa2", "space_group": "Cmcm", "property": "Bader charges", "method": {"name": "r²SCAN, with Bader's analysis of the density", "program": "our DFT code", "known_error": "In our tests on over 100 crystals, our DFT code's and VASP's mean charges of an element differed by 0.01 e in the median, and by about 0.3 e at most, in perchlorates, where our DFT code's match a calculation with all the electrons."}, "notes": ["Sites are numbered by element in the order of the structure's list, and are given only where an element's atoms differ by 0.05 e or more.", "A Bader charge is not an oxidation state: in a salt it's usually smaller, and in an alloy it also counts how the atoms share the space.", "Our own script averages the atoms' charges, and gives any maximum of the density on a bond between two like atoms of a non-metal or metalloid to those atoms.", "Electrons between the atoms, as in an electride, count as an atom's unless the density has a maximum there."], "values": {"mean_charges_e": {"Mo": 0.19, "Ga": -0.1}, "charges_of_unlike_sites_e": {"Ga1": -0.17, "Ga2": -0.02}, "mean_basin_volumes_Å3": {"Mo": 16.5, "Ga": 14.4}}, "structure": {"cell": {"a": 3.623, "b": 13.702, "c": 3.647}, "sites": [["Mo", "4c", 0, 0.0998, 0.25], ["Ga", "4c", 0, 0.4345, 0.25], ["Ga", "4c", 0, 0.7481, 0.25]], "relaxed_in": "r²SCAN", "starting_structure": "a calculated one from the Alexandria database"}, "ground_state": {"method": "r²SCAN", "program": "our DFT code", "energy_above_hull_meV_per_atom": 0, "magnetic_order": "none"}, "run_times": {"this_property": ["Our DFT code, r²SCAN single point with Bader charges (6 atoms, 1,080 k-points): 26 s on 4 vCPUs (AMD EPYC)."]}}